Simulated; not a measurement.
{"formula": "Ni5SnTe2", "space_group": "I4/mmm", "property": "one free layer's structure and bands, and the energy to peel it off the crystal", "method": {"name": "r²SCAN+rVV10", "program": "dft", "known_error": "Layers with moments or a Hubbard U are all but untested against measurement, and in our tests of r²SCAN+rVV10 on others its exfoliation energies lay within the wide scatter of measurements for three crystals and 35% under the one measurement for a fourth, and of gapless layers only graphene has been compared, whose work function it put 0.3 eV too low."}, "notes": ["The layer's values leave out spin–orbit coupling.", "The free layer keeps the order of spins that it has within the crystal, and no other was tried.", "r²SCAN can give a metal moments that the real one lacks, so the layer's may be false, and so may the bands that it has with them.", "The shortest contact between the crystal's layers is Te–Te.", "The layer was relaxed with about 14 Å of vacuum between its images, keeping its symmetry, and wasn't tested for distortions or unstable vibrations. Its cell is converged to about 0.3% by its stress, with any steps made between relaxations in fixed cells.", "The space group and the ground state are the bulk crystal's, as are the sizes of the errors in the later notes, though their warnings about the method hold for the layer too."], "caution": "The crystal's structure or ground state is in some doubt; see the notes after the results.", "structure": {"free_layer": {"layer_group_in_its_standard_setting": "p4/mmm", "cell": {"a": 3.717, "b": 3.717, "gamma": 90.0}, "columns": ["element", "x", "y", "height_Å", "moment_within_its_sphere_μB"], "atoms": [["Ni", 0.0, 0.5, -1.801, -0.19], ["Ni", 0.5, 0.0, -1.801, -0.19], ["Ni", 0.0, 0.0, 0.0, 0.0], ["Ni", 0.0, 0.5, 1.801, 0.19], ["Ni", 0.5, 0.0, 1.801, 0.19], ["Sn", 0.5, 0.5, 0.0, 0.0], ["Te", 0.0, 0.0, -3.444, -0.02], ["Te", 0.0, 0.0, 3.444, 0.02]], "relaxed_in": "r²SCAN+rVV10"}, "bulk_crystal": {"cell": {"a": 3.725, "c": 19.387}, "sites": [["Ni", "2a", 0, 0, 0], ["Ni", "8g", 0, 0.5, 0.0928], ["Sn", "2b", 0, 0, 0.5], ["Te", "4e", 0, 0, 0.1773]], "relaxed_in": "r²SCAN+rVV10", "starting_structure": "a calculated one from the Alexandria database"}}, "values": {"exfoliation_energy_meV_per_Å2": 29.7, "exfoliation_energy_meV_per_atom": 52, "layer_band_gap_eV": 0.0, "layer_states_at_fermi_level_per_eV_per_atom": 0.52, "layer_work_function_eV": 4.34, "layer_magnetic_order": "antiferromagnetic", "layer_thickness_between_outermost_nuclei_Å": 6.89, "layer_strain_when_freed_percent": -0.2, "layer_spacing_in_the_crystal_Å": 9.69, "shortest_contact_between_layers_Å": 3.86}, "ground_state": {"method": "r²SCAN+rVV10", "program": "dft", "energy_above_hull_meV_per_atom": 0, "magnetic_order": "antiferromagnetic", "kind_of_order_is_decided_in_this_method": false}, "notes_on_the_results": {"notes": ["The remaining notes are on the crystal's structure and ground state.", "The magnetic order is undecided, since the lowest states are too close to rank with confidence. Only some starts reach its moments, and DFT often gives such a metal moments that the real one lacks, so this one's may not be real."]}, "run_times": {"this_property": ["r²SCAN+rVV10 single point, 2 runs (8 atoms, 1,575 k-points, spin-polarised): 66 s to 2.1 min each on 16 vCPUs (AMD EPYC).", "r²SCAN+rVV10 single point, 2 runs (8 atoms, 225 k-points, spin-polarised, cell with vacuum): 29 to 32 s each on 4 vCPUs (AMD EPYC).", "r²SCAN+rVV10 relaxation in a fixed cell, 3 runs (8 atoms, 225 k-points, spin-polarised, cell with vacuum): from 19 s to 23 s (both of those: 3 steps) on 16 vCPUs (AMD EPYC), summing to 62 s.", "r²SCAN+rVV10 single point with band energies (8 atoms, 225 k-points, bands at 100 k-points, spin-polarised, cell with vacuum): 32 s on 16 vCPUs (AMD EPYC).", "Together these used 81 vCPU-minutes."]}}